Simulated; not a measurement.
{"formula": "TeSe", "space_group": "P2_12_12_1", "property": "point defect", "of": {"defect": "Te vacancy", "site": ["Te", "4a", 0.2242, 0.0316, 0.396]}, "method": {"name": "r²SCAN+rVV10 supercell at one k-point, searched from several starting structures in PBEsol, corrected for its size, and set against HSE06's band edges", "program": "VASP 6.6.1, with our DFT code for the band edges and the permittivity, and pydefect 0.10.1 for the correction", "known_error": "Seven anion vacancies' levels were 0.6 eV from measured ones on average; formation energies were 0.5 eV off for Schottky and Frenkel pairs, nearly all in halides, and a like calculation of neutral oxygen vacancies was 0.8 eV off."}, "notes": ["Charges from +2 to −2 were calculated, in a supercell of 48 atoms whose images lie 10.1 Å apart. There, at one mean-value k-point, away from Γ, VASP relaxed 16 defect structures with PBEsol, and then, with r²SCAN+rVV10, the best at each charge that the defect held. A relaxation stops, often at its first step in the second functional, once it is predicted to gain under 4 meV more in the first or 8 meV in the second, and that gain is counted. One that runs out of steps may have up to 50 meV left. The size correction (after Kumagai and Oba) uses a static permittivity of 9 to 22 by axis. Of two sites it is on the one that is lowest at a charge of 0, by 0.24 eV in PBEsol. Its other charges were started only there, and on another site its levels may differ.", "Only the nearest neighbours are listed, so longer bonds may be left out.", "The remaining notes are on the crystal's structure and ground state.", "Without spin–orbit coupling, a narrow gap in r²SCAN+rVV10 of a compound of Sb, Te, Hg or Tl can be too wide as well as too narrow."], "caution": "Some of these results are doubtful; see the notes after them.", "structure": {"cell": {"a": 6.695, "b": 7.568, "c": 11.015}, "sites": [["Te", "4a", 0.2242, 0.0316, 0.396], ["Te", "4a", 0.2333, 0.6391, 0.1926], ["Se", "4a", 0.0915, 0.5733, 0.5513], ["Se", "4a", 0.1206, 0.0679, 0.6167]], "relaxed_in": "r²SCAN+rVV10", "starting_structure": "a calculated one from the Alexandria database"}, "values": {"stable_charges": null, "transition_levels": null, "formation_energy_with_fermi_level_at_valence_band_top_eV": null, "formation_energy_with_fermi_level_in_mid_gap_eV": null}, "ground_state": {"method": "r²SCAN+rVV10", "program": "our DFT code", "energy_above_hull_meV_per_atom": 83, "magnetic_order": "none"}, "notes_on_the_results": {"notes": ["The band edges are HSE06's, by our DFT code, 1.3 eV apart. Aligned by the mean electrostatic potential, HSE06's valence-band top lies 0.19 eV below r²SCAN+rVV10's, and its conduction-band bottom 0.20 eV above r²SCAN+rVV10's, whose gap is 0.88 eV with the supercell's settings. These values leave out spin–orbit coupling, which narrows the ground state's gap by 0.05 eV. Unless it is said below, a deep level stays put while those edges move, so its depth changes by that edge's shift.", "The defect's levels aren't settled, since at a charge of −2 the whole cell rearranged. Started from the same rearrangement, the perfect supercell gains nothing that matters in PBEsol, so the rearrangement is the defect's own, and reaches too far for this cell.", "The study goes on without counting those runs of the defect, so none of the numbers below is settled. As the Fermi level rises through the gap, the defect's charge goes from 0 to −2. (0/−2) lies 0.88 eV above the valence-band top and 0.39 eV below the conduction-band bottom. It takes more than one electron at once (negative U), and there the charge −1 lies 0.42 eV higher.", "At a charge of 0, one Se atom nearby moves 1.4 Å, and then has 1 Se at 2.35 Å and 1 Te at 2.59 Å, while one other Se atom moves 0.9 Å. At a charge of −2, its 2 nearest Se (at first 2.54 to 2.65 Å away) move by 0.1 to 0.6 Å outwards.", "Formation energy, not settled: 0.14 eV with the Fermi level in mid-gap (0.14 eV at the valence-band top and −0.64 eV at the conduction-band bottom), under the conditions of growth that favour the defect most, with a chemical potential, counted from the element at 0 K, of −0.02 eV for Te, in equilibrium with solid Te₂Se from our own calculations and solid TeSe₂ from the Materials Project. Where the energy is below zero, the defect would form until it had moved the Fermi level. These energies put the crystal 83 meV per atom above its competing phases of other formulas, so it is taken as level with them, which narrows the chemical potentials' range or fixes them.", "At a charge of −1 the defect can capture an electron from the conduction-band bottom, which frees 0.81 eV. Its luminescence isn't settled, since its levels aren't, so these numbers are only for information. The atoms then move, by 22.2 amu^½ Å in mass-weighted distance, and give 0.55 eV to phonons, so the emission peaks at 0.26 eV. By the forces that set off that motion, the phonons' mean energy is 9 meV, and so the Huang–Rhys factor is 63. That makes the band 0.16 eV wide at half its height in the cold, and 0.40 eV at 300 K. The two states' parabolas cross 0.03 eV up, which is the classical barrier to capture without light. Any error in HSE06's gap passes into these energies. This capture is at the level (−1/−2), 0.46 eV above the valence-band top and 0.81 eV below the conduction-band bottom. That isn't among the levels above, since the state at a charge of −1 misses being stable by 0.42 eV where it comes nearest. In that state, with one unpaired electron and 59% of the atoms' spin on six Te and one Se, one Se atom nearby moves 1.4 Å, and then has 1 Se at 2.35 Å and 1 Te at 2.59 Å, while one other Se atom moves 1.0 Å.", "At a charge of −2 at least one starting structure didn't settle, or rearranged the whole cell, and is left out.", "These further numbers aren't settled. Another state at a charge of −2 isn't counted, since the whole cell rearranged. If it is counted, then by r²SCAN+rVV10's own states, at 0, −1 and −2, the uncounted state at a charge of −2 misses being stable by 0.11 eV.", "The remaining notes are on the crystal's structure and ground state.", "Another structure of this formula, one from the Materials Project in space group P1, lies 81 meV per atom below the crystal."]}, "run_times": {"this_property": ["Our DFT code, r²SCAN single point, 2 runs (16 atoms): 20 s (18 k-points) and 53 s (72 k-points) on 4 vCPUs (AMD EPYC).", "Our DFT code, r²SCAN single point with band energies, 3 runs (16 atoms, 54 k-points): from 23 s (bands at 24 k-points) to 39 s (bands at 71 k-points) on 16 vCPUs (AMD EPYC), summing to 86 s.", "Our DFT code, HSE06 single point with band energies (16 atoms, 36 k-points, bands at 4 k-points): 4.3 min on 32 vCPUs (AMD EPYC).", "Our DFT code, r²SCAN single point with band energies (16 atoms, 54 k-points, bands at 4 k-points): 39 s on 4 vCPUs (AMD EPYC).", "Our DFT code, r²SCAN DFPT Γ-point phonons, permittivity and Born charges with their ground state (16 atoms, 54 k-points, further k-points of its own for the field's response): 3.8 min on 16 vCPUs (AMD EPYC).", "pydefect, finite-size charge corrections, 17 runs: 2 to 3 s each on 4 vCPUs, summing to 41 s.", "Its runs, timed or not, include those on the perfect crystal, and any on an element, but not those behind its hull of competing phases."]}}